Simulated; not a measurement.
{"what": "Modifying a surface, as before an etch: O replaced by 2 Cl, on bare rutile GeO₂(110)", "coverage": "2 exchanges in the cell, which is 1.9 per nm², or 1/3 for each (1×1) cell of the unreconstructed face", "series": "The coverage changes, through 1, 2, 3, 4 and 6 in the cell.", "method": "Plane-wave PAW DFT in our DFT code, with a smooth cutoff centred on 570 eV, a Γ-centred 2×2 mesh, a dipole correction, and Gaussian smearing of 0.02 eV, extrapolated to zero. Slabs and gases were relaxed in r²SCAN+rVV10. RPBE, rev-vdW-DF2 and HSE06 are single points on the r²SCAN+rVV10 structures and lattice, and of those only rev-vdW-DF2 has dispersion. The cell keeps the untreated lattice, so a modified layer can be strained. Energies have no zero-point, thermal or spin–orbit terms, and none is a barrier. Each slab's energy had a search for lower electronic states, spin-polarised ones included (a lighter one in HSE06). Each gas is the lowest of a few shapes, in each functional's own lowest spin, which needn't be the measured ground state.", "starting_surface": "Ge₄₈O₉₆, over 107.1 Å². The slab was cut from the bulk crystal, with 4 trilayers, of which the lowest 2 are held. Its back is bare and relaxed. Binding on this face changes with the number of layers. On the bare slab, split water is bound about 0.1 eV (7%) more weakly than with five or six.", "search": "Basin hopping with short anneals, on the learned potentials PET-MAD-XS and PET-MAD-S (1.6), which have no spin, tried 6,021 structures, with the added atoms on the surface, in its bonds and beneath it. The lowest structures with other added elements were also tried here, first on a learned potential. The surface's own atoms could move, but none was added or lost beyond the exchange, which fixes only the net composition. A structure didn't count if a molecule had come off, if two like added atoms had bonded, if one lay among the held atoms, or if it stood over 6 Å above the starting top. DFT calculated 15 of them and relaxed 10, with PET-MAD-S choosing the optimiser's steps. The lowest in this cell needn't be the real surface's form, nor one that it can reach.", "known_errors": "This surface's values haven't been checked against measurements. On elemental metals, r²SCAN+rVV10 overbound 14 measured adatoms by a mean 12% of their bonds (0.41 eV), and RPBE erred by 5%. Against nine measured enthalpies of reactions among main-group gases, the bare electronic energies were off by a mean 2% (0.16 eV) in r²SCAN+rVV10, 8% in RPBE, 5% in rev-vdW-DF2 and 2% in HSE06. Against four of tungsten's fluorides, which also lack spin–orbit coupling, r²SCAN+rVV10 overbound by a mean 7% (0.9 eV). Removal energies haven't been checked against measurements, and aren't etch rates. They can jump by several eV between coverages, with how well the hole heals. Of about 1,600 whose remaining atoms another calculation also reached, a fifth were over 10% lower with the rest in its lowest known form. RPBE's removal energies can be far below the others'. In one test each on Si, TiN and HfO₂, relaxing the slabs in RPBE at its own volume raised them by 1, 5 and 19% (up to 0.65 eV), which closed under a fifth of that difference. A second search, twice as hard and from another seed, ended over 0.05 eV a cell above or below the first in 3 of 78 plain overlayers, and in 33 of 76 rebuilt layers. Those 33 differed by a median 3% of the mean reaction energy (0.04 eV), and four by over 10%. On the same structures and one k-point, VASP differed from our DFT code by a mean 0.7% in both 173 reaction energies (0.01 eV) and 100 removal energies (0.03 eV).", "lowest_structure_in_r²SCAN+rVV10": "The added atoms lie on the surface, and break none of its back bonds.", "reaction_energies_eV (negative is downhill)": [{"reaction": "O(surface) + 2 HCl(g) → 2 Cl(surface) + H₂O(g)", "mean_from_the_starting_surface": {"r²SCAN+rVV10": -1.25, "RPBE": -0.42, "rev-vdW-DF2": -1.08, "HSE06": -0.91}, "methods_on_its_sign": "they agree", "mean_from_1_to_2_in_the_cell": {"r²SCAN+rVV10": -1.24, "RPBE": -0.4, "rev-vdW-DF2": -1.07, "HSE06": -0.89}}, {"reaction": "O(surface) + Cl₂(g) → 2 Cl(surface) + 1/2 O₂(g)", "mean_from_the_starting_surface": {"r²SCAN+rVV10": -0.69, "RPBE": 0.13, "rev-vdW-DF2": -0.37, "HSE06": -0.25}, "methods_on_its_sign": "they disagree, though the two with dispersion agree"}], "taking_off_an_atom": {"about": "The energy to take one atom of the surface into the gas, alone or with ligands from within 5 Å. PET-MAD-S ranked up to 12 unlike atoms that have enough within that reach, mostly with only their own and the nearest others, and DFT relaxed what the easiest of those left behind. That had no further search, so each value is an upper bound on its reaction's energy in this cell. A lone atom was taken from a modified site. Bonds and moves are net changes, since a like atom can drop into the hole. Only these products were tried.", "from_this_surface": [{"leaves_as": "GeCl₄(g)", "its_unpaired_electrons_in_r²SCAN+rVV10": 0, "energy_eV": {"r²SCAN+rVV10": 3.43, "RPBE": 0.07, "rev-vdW-DF2": 2.59, "HSE06": 1.92}, "methods_on_the_sign": "they agree", "bonds_cut": {"Ge–O": 6, "Ge–Cl": 6}, "net_bonds_gained_by_the_rest": {"Ge–O": 2}, "its_ligands": "It had none of its 4 ligands, and took 4 from other atoms.", "atoms_tried": 1, "largest_move_of_the_rest_Å": 2.83}]}, "the_modified_layer": {"about": "All in r²SCAN+rVV10, as means over each group. For the surface's own atoms, two numbers are the values before and after the modification. Bonds are judged by distance. A back bond joins two of the starting surface's atoms, other than H and terminal groups, and counts as broken once it's 25% longer or another atom has gone into it. ICOHP (more negative for a stronger covalent bond, and not a bond energy) and the bond order ICOBI come from our DFT code's own, still provisional projection, and compare only between bonds of the same elements. Bader's charges are left out where their basins are in doubt. Löwdin's depend on the projection, and show only trends.", "added_atoms": [{"atoms": "2 Cl, bonded to 2 Ge", "height_over_those_Å": 1.76, "Bader_charge_e": -0.51, "Löwdin_charge_e": -0.1, "Cl–Ge": {"length_Å": 2.334, "ICOHP_eV": -4.21, "ICOBI": 0.5}}, {"atoms": "2 Cl, bonded to 1 Ge", "height_over_those_Å": 2.17, "Bader_charge_e": -0.54, "Löwdin_charge_e": -0.25, "Cl–Ge": {"length_Å": 2.166, "ICOHP_eV": -6.67, "ICOBI": 0.82}}], "lowest_and_highest_added_atom_over_the_starting_top_Å": [0.57, 1.1], "mean_distance_to_the_nearest_like_added_atom_Å": {"Cl": 4.25}, "the_surface's_atoms": [{"atoms": "6 Ge, bonded to 1 Cl of the added atoms", "rise_Å": 0.05, "Bader_charge_e": [2.54, 2.48], "change_of_Löwdin_charge_e": -0.12, "back_bonds_an_atom": {"before": 5.7, "kept": 5.0, "lost_in_the_exchange": 0.7}, "kept_back_bonds": {"to": "O", "length_Å": [1.907, 1.908], "ICOHP_eV": [-5.55, -5.51], "ICOBI": [0.529, 0.522]}}], "broken_back_bonds_in_the_cell": 0}, "levels_eV": {"about": "The edges are the highest filled and lowest empty levels on the mesh, from the vacuum over the top face. The whole slab's are often states of its untreated back, so the upper half's take only levels with a third or more of their weight above about the starting slab's middle, and can jump by 1 eV or more as a level crosses that share. They are a thin slab's, which may be surface states, and aren't the bulk's ionisation energy or electron affinity.", "edges": {"r²SCAN+rVV10": {"before": {"whole_slab": [-8.27, -5.98], "upper_half": [-8.28, -5.98]}, "after": {"whole_slab": [-7.99, -5.92], "upper_half": [-7.99, -5.34]}}, "HSE06": {"before": {"whole_slab": [-9.12, -5.65], "upper_half": [-9.13, -5.65]}, "after": {"whole_slab": [-8.71, -5.59], "upper_half": [-8.71, -4.99]}}}, "rise_of_the_vacuum_level_over_the_held_atoms'_potential": {"r²SCAN+rVV10": 0.05, "RPBE": 0.1, "rev-vdW-DF2": 0.02, "HSE06": 0.04}}, "other_structures": {"others_that_r²SCAN+rVV10_relaxed_to_within_0.01_to_0.2_eV_a_cell": 4}, "structure": {"about": "Relaxed in r²SCAN+rVV10, in Cartesian Å, and without its 102 deepest atoms.", "cell": [[10.619, 0.0, 0.0], [3.333, 10.083, 0.0], [0.0, 0.0, 31.0]], "added": ["Cl 7.49 9.25 15.02", "Cl 11.14 4.21 15.02", "Cl 11.62 8.40 14.50", "Cl 4.65 3.36 14.50"], "others": ["O 10.62 0.00 13.91", "O 6.97 5.04 13.91", "O 9.29 6.72 13.88", "O 2.32 1.68 13.88", "Ge 11.11 4.20 12.86", "Ge 7.47 9.24 12.86", "Ge 1.15 0.83 12.84", "Ge 8.13 5.87 12.84", "Ge 5.89 4.26 12.76", "Ge 12.86 9.30 12.76", "O 4.67 5.78 12.75", "O 8.31 0.74 12.75", "O 3.31 7.66 12.75", "O 6.95 2.62 12.75", "Ge 3.41 2.47 12.72", "Ge 10.39 7.51 12.72", "O 2.40 4.11 12.69", "O 9.38 9.15 12.69", "O 11.63 6.04 12.69", "O 4.66 0.99 12.69", "O 9.23 4.29 12.68", "O 5.58 9.33 12.68", "O 10.61 2.37 12.68", "O 6.97 7.42 12.68", "Ge 8.80 2.53 12.43", "Ge 5.16 7.57 12.43", "Ge 2.83 5.88 12.42", "Ge 6.47 0.84 12.42", "O 4.67 3.37 11.59", "O 11.64 8.41 11.59", "O 13.95 10.08 11.45", "O 6.97 5.04 11.45", "O 2.31 1.67 11.45", "O 9.28 6.71 11.45", "O 11.12 4.20 10.74", "O 7.48 9.24 10.74", "O 8.77 2.50 10.65", "O 5.13 7.54 10.65", "O 2.85 5.90 10.64", "O 6.49 0.86 10.64"]}, "run_times": ["r²SCAN+rVV10 relaxation of the starting surface in our DFT code, with other functionals' single points (144 atoms): 1,311 s on 16 vCPUs (Intel Xeon).", "r²SCAN+rVV10 relaxations of a gas in our DFT code, with other functionals' single points, 5 runs (2 to 5 atoms): 81 to 800 s each on 8 vCPUs (AMD EPYC).", "relaxations with the treatment undone, on the learned potential PET-MAD-S (1.6): 168 s on 16 vCPUs (AMD EPYC 9755).", "HSE06 single points in our DFT code, from r²SCAN+rVV10's states, 2 runs (144 to 146 atoms): 51 to 69 s each on one H100.", "basin hopping on the learned potentials PET-MAD-XS and PET-MAD-S (1.6), 2 runs (146 atoms): 1,713 to 1,812 s each on 16 vCPUs (AMD EPYC).", "r²SCAN+rVV10 relaxations of a coverage's candidates in our DFT code, with other functionals' single points (146 atoms): 2,637 s on 16 vCPUs (Intel Xeon).", "relaxations with a learned potential, and not DFT (146 atoms): 1 s on one shared H100.", "r²SCAN+rVV10 relaxations of the surfaces that products leave behind, in our DFT code, with other functionals' single points (141 atoms): 778 s on 16 vCPUs (Intel Xeon 6975P-C)."]}